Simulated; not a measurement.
{"formula": "SrRuSi", "space_group": "P4/nmm", "property": "plasma frequency and Fermi velocity", "method": {"name": "r²SCAN", "program": "The DFT code and BoltzTraP2 26.3.1", "known_error": "In our tests on 28 metals, its plasma frequencies missed the measured ones by 13% in the median and were mostly too high, most of all in the magnets Fe and FeSn, at 1.7 and 2.6 times the measured."}, "notes": ["BoltzTraP2 interpolated the bands from 846 irreducible k-points. The sums over the Fermi surface are at 300 K, without spin–orbit coupling. The plasma frequency is Drude's, unscreened. All electrons are taken to have one mean free path λ, which isn't calculated. Correlations that make electrons heavier are left out."], "values": {"plasma_frequency_eV": 1.67, "rms_fermi_velocity_1e5_m_per_s": 3.22, "resistivity_times_mean_free_path_1e-16_ohm_m2": 59.0, "lowest_plasma_frequency_eV": 0.78, "highest_plasma_frequency_eV": 1.97, "resistivity_times_mean_free_path_along_best_axis_1e-16_ohm_m2": 42.8, "resistivity_times_mean_free_path_along_worst_axis_1e-16_ohm_m2": 244}, "structure": {"origin_choice": 2, "cell": {"a": 4.251, "c": 8.473}, "sites": [["Sr", "2c", 0.25, 0.25, 0.29], ["Ru", "2a", 0.75, 0.25, 0], ["Si", "2c", 0.25, 0.25, 0.8775]], "relaxed_in": "r²SCAN", "starting_structure": "a calculated one, made by putting other elements into a structure from the Materials Project or the Crystallography Open Database and relaxing it with the learned potential PET-OMat"}, "ground_state": {"method": "r²SCAN", "program": "dft", "energy_above_hull_meV_per_atom": 0, "magnetic_order": "none"}, "notes_on_the_results": {"notes": ["The plasma frequency is 1.97 eV in the ab plane and 0.78 along c, with a root mean square of 1.67. On their own k-mesh, these sums have 0.26 states per eV and atom at the Fermi level.", "The resistivity times λ is 42.8 × 10⁻¹⁶ Ω m² in the ab plane and 244 along c, with a harmonic mean of 59.0."]}, "run_times": {"this_property": ["r²SCAN single point with band energies, 2 runs (6 atoms, 294 k-points): 13 s (bands at 60 k-points) and 19 s (bands at 135 k-points) on 4 vCPUs (AMD EPYC).", "r²SCAN single point with band energies, 5 runs (6 atoms, 294 k-points): from 9 s (bands at 324 k-points) to 14 s (bands at 320 k-points) on 16 vCPUs (AMD EPYC), summing to 58 s.", "BoltzTraP2, band interpolation and Boltzmann transport, 4 runs (6 atoms): from 3 s (5 bands, 135 irreducible k-points) to 9 s (5 bands, 846 irreducible k-points) on 4 vCPUs (AMD EPYC), summing to 19 s.", "Together these used 19 vCPU-minutes."]}}